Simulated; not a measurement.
{"formula": "C18H14Br4", "space_group": "P-1", "property": "electric field gradients and quadrupole couplings", "method": {"name": "r²SCAN+rVV10", "program": "dft", "known_error": "In our tests on 74 crystals, 83 quadrupole couplings of various elements lay typically 10% from the measured ones, and within 25% four times in five, though small ones can be far off."}, "notes": ["The gradients are for atoms at rest. Vzz is the tensor's principal value of largest size. A coupling is the size of eQVzz/h, for the isotope's tabulated quadrupole moment Q (Stone, IAEA, INDC(NDS)-0833, 2021). A site's number counts its element's sites in the structure's order.", "Our tests had no ²H. Where water or a CH₃, NH₃ or NH₄ group turns, a measured coupling is an average, and can be far smaller.", "The remaining notes are on the crystal's structure and ground state.", "In a crystal of molecules, the gap in r²SCAN+rVV10 was typically 35 to 45% narrower than by G₀W₀ in our tests."], "caution": "Some of these results are doubtful; see the notes after them.", "values": {"sites": {"C1": {"Vzz_1e21_V_per_m2": 1.76, "asymmetry": 0.83}, "C2": {"Vzz_1e21_V_per_m2": -5.23, "asymmetry": 0.37}, "C3": {"Vzz_1e21_V_per_m2": 1.85, "asymmetry": 0.5}, "C4": {"Vzz_1e21_V_per_m2": 2.98, "asymmetry": 0.1}, "C5": {"Vzz_1e21_V_per_m2": 2.92, "asymmetry": 0.15}, "C6": {"Vzz_1e21_V_per_m2": 2.98, "asymmetry": 0.11}, "C7": {"Vzz_1e21_V_per_m2": 2.03, "asymmetry": 1.0}, "C8": {"Vzz_1e21_V_per_m2": 3.0, "asymmetry": 0.08}, "C9": {"Vzz_1e21_V_per_m2": 1.87, "asymmetry": 0.44}, "C10": {"Vzz_1e21_V_per_m2": 2.76, "asymmetry": 0.19}, "C11": {"Vzz_1e21_V_per_m2": 2.04, "asymmetry": 0.99}, "C12": {"Vzz_1e21_V_per_m2": 3.1, "asymmetry": 0.08}, "C13": {"Vzz_1e21_V_per_m2": 2.95, "asymmetry": 0.24}, "C14": {"Vzz_1e21_V_per_m2": -5.06, "asymmetry": 0.35}, "C15": {"Vzz_1e21_V_per_m2": 2.94, "asymmetry": 0.16}, "C16": {"Vzz_1e21_V_per_m2": 2.96, "asymmetry": 0.1}, "C17": {"Vzz_1e21_V_per_m2": 2.94, "asymmetry": 0.11}, "C18": {"Vzz_1e21_V_per_m2": 1.79, "asymmetry": 0.3}, "H1": {"Vzz_1e21_V_per_m2": 2.83, "asymmetry": 0.04, "isotope": "2H", "quadrupole_coupling_size_MHz": 0.196, "highest_NQR_line_MHz": 0.149}, "H2": {"Vzz_1e21_V_per_m2": 2.87, "asymmetry": 0.05, "isotope": "2H", "quadrupole_coupling_size_MHz": 0.198, "highest_NQR_line_MHz": 0.151}, "H3": {"Vzz_1e21_V_per_m2": 2.85, "asymmetry": 0.06, "isotope": "2H", "quadrupole_coupling_size_MHz": 0.197, "highest_NQR_line_MHz": 0.151}, "H4": {"Vzz_1e21_V_per_m2": 2.86, "asymmetry": 0.07, "isotope": "2H", "quadrupole_coupling_size_MHz": 0.198, "highest_NQR_line_MHz": 0.152}, "H5": {"Vzz_1e21_V_per_m2": 2.87, "asymmetry": 0.06, "isotope": "2H", "quadrupole_coupling_size_MHz": 0.198, "highest_NQR_line_MHz": 0.152}, "H6": {"Vzz_1e21_V_per_m2": 2.88, "asymmetry": 0.06, "isotope": "2H", "quadrupole_coupling_size_MHz": 0.199, "highest_NQR_line_MHz": 0.152}, "H7": {"Vzz_1e21_V_per_m2": 2.9, "asymmetry": 0.06, "isotope": "2H", "quadrupole_coupling_size_MHz": 0.201, "highest_NQR_line_MHz": 0.154}, "H8": {"Vzz_1e21_V_per_m2": 2.93, "asymmetry": 0.06, "isotope": "2H", "quadrupole_coupling_size_MHz": 0.203, "highest_NQR_line_MHz": 0.155}, "H9": {"Vzz_1e21_V_per_m2": 2.85, "asymmetry": 0.06, "isotope": "2H", "quadrupole_coupling_size_MHz": 0.197, "highest_NQR_line_MHz": 0.151}, "H10": {"Vzz_1e21_V_per_m2": 2.91, "asymmetry": 0.06, "isotope": "2H", "quadrupole_coupling_size_MHz": 0.201, "highest_NQR_line_MHz": 0.154}, "H11": {"Vzz_1e21_V_per_m2": 2.88, "asymmetry": 0.06, "isotope": "2H", "quadrupole_coupling_size_MHz": 0.199, "highest_NQR_line_MHz": 0.152}, "H12": {"Vzz_1e21_V_per_m2": 2.87, "asymmetry": 0.06, "isotope": "2H", "quadrupole_coupling_size_MHz": 0.199, "highest_NQR_line_MHz": 0.152}, "H13": {"Vzz_1e21_V_per_m2": 2.85, "asymmetry": 0.06, "isotope": "2H", "quadrupole_coupling_size_MHz": 0.197, "highest_NQR_line_MHz": 0.15}, "H14": {"Vzz_1e21_V_per_m2": 2.83, "asymmetry": 0.05, "isotope": "2H", "quadrupole_coupling_size_MHz": 0.196, "highest_NQR_line_MHz": 0.149}, "Br1": {"Vzz_1e21_V_per_m2": 80.1, "asymmetry": 0.03, "Vzz_axis": "towards a neighbouring C", "isotope": "79Br", "quadrupole_coupling_size_MHz": 598, "highest_NQR_line_MHz": 299}, "Br2": {"Vzz_1e21_V_per_m2": 80.1, "asymmetry": 0.02, "Vzz_axis": "towards a neighbouring C", "isotope": "79Br", "quadrupole_coupling_size_MHz": 598, "highest_NQR_line_MHz": 299}, "Br3": {"Vzz_1e21_V_per_m2": 80.0, "asymmetry": 0.03, "Vzz_axis": "towards a neighbouring C", "isotope": "79Br", "quadrupole_coupling_size_MHz": 597, "highest_NQR_line_MHz": 299}, "Br4": {"Vzz_1e21_V_per_m2": 81.5, "asymmetry": 0.02, "Vzz_axis": "towards a neighbouring C", "isotope": "79Br", "quadrupole_coupling_size_MHz": 608, "highest_NQR_line_MHz": 304}}}, "structure": {"cell": {"a": 8.222, "b": 9.382, "c": 11.055, "alpha": 86.99, "beta": 85.08, "gamma": 77.71}, "sites": [["C", "2i", 0.0267, 0.0721, 0.2855], ["C", "2i", 0.0665, 0.774, 0.7105], ["C", "2i", 0.1204, 0.1937, 0.2992], ["C", "2i", 0.1382, 0.5172, 0.1751], ["C", "2i", 0.1595, 0.3205, 0.4899], ["C", "2i", 0.1499, 0.6604, 0.1917], ["C", "2i", 0.1807, 0.1937, 0.4244], ["C", "2i", 0.2146, 0.3134, 0.6058], ["C", "2i", 0.2447, 0.2444, 0.2043], ["C", "2i", 0.263, 0.062, 0.4754], ["C", "2i", 0.2567, 0.4008, 0.219], ["C", "2i", 0.2952, 0.1809, 0.6565], ["C", "2i", 0.2801, 0.6891, 0.2524], ["C", "2i", 0.3012, 0.1828, 0.0791], ["C", "2i", 0.3208, 0.0554, 0.5904], ["C", "2i", 0.3863, 0.4308, 0.28], ["C", "2i", 0.3983, 0.5738, 0.2969], ["C", "2i", 0.4088, 0.1347, 0.1804], ["H", "2i", 0.014, 0.0018, 0.3652], ["H", "2i", 0.0347, 0.02, 0.1997], ["H", "2i", 0.0374, 0.4964, 0.1263], ["H", "2i", 0.0571, 0.7493, 0.1563], ["H", "2i", 0.0983, 0.4242, 0.4507], ["H", "2i", 0.1935, 0.4116, 0.6574], ["H", "2i", 0.2809, 0.9627, 0.4257], ["H", "2i", 0.2904, 0.8009, 0.2637], ["H", "2i", 0.3361, 0.1764, 0.7475], ["H", "2i", 0.3841, 0.9513, 0.6278], ["H", "2i", 0.4125, 0.0246, 0.2167], ["H", "2i", 0.4785, 0.342, 0.3157], ["H", "2i", 0.5005, 0.5946, 0.3445], ["H", "2i", 0.4744, 0.8289, 0.8221], ["Br", "2i", 0.1631, 0.6941, 0.8594], ["Br", "2i", 0.2139, 0.7061, 0.5697], ["Br", "2i", 0.2126, 0.0382, 1.0013], ["Br", "2i", 0.3805, 0.3119, 0.9563]], "relaxed_in": "r²SCAN+rVV10", "starting_structure": "a measured one from the Crystallography Open Database"}, "ground_state": {"method": "r²SCAN+rVV10", "program": "dft", "energy_above_hull_meV_per_atom": 226, "magnetic_order": "none"}, "notes_on_the_results": {"notes": ["By Löwdin's projections, Br1's p orbital along the axis of Vzz holds 1.17 electrons, and the two across it 1.95 each on average; Br2's p orbital along the axis of Vzz holds 1.18 electrons, and the two across it 1.94 each on average; Br4's p orbital along the axis of Vzz holds 1.16 electrons, and the two across it 1.95 each on average. These counts move charge from anions to cations, so they compare only between sites with like neighbours, and to about 0.03 electron. In our tests such counts followed large changes of a gradient, but not always those of about 10%.", "Where the asymmetry is near 1, Vzz's sign and axis say little.", "The remaining notes are on the crystal's structure and ground state.", "Its volume ends 6% smaller than in the measured structure from which it began. The calculation leaves out thermal and zero-point expansion."]}, "run_times": {"this_property": ["r²SCAN+rVV10 single point with electric field gradients (72 atoms, 60 k-points): 43 s on 16 vCPUs (Intel Xeon).", "r²SCAN+rVV10 single point (72 atoms, 60 k-points): 66 s on 16 vCPUs (Intel Xeon).", "Together these used 29 vCPU-minutes."]}}